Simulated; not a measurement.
{"formula": "Fe3PtP4", "space_group": "Pm", "property": "magnetic ground state among collinear orders", "method": {"name": "r²SCAN", "program": "dft", "known_error": "On metals of V to Ni other than oxides and halides in our tests, it told rightly whether a magnet has a net moment or is an antiferromagnet in 82 of 96, made strong magnets' net moments 14% too large on average, and gave moments to 13 of 22 that have no magnetic order. Its competing phases and elements may have used any of our builds. Put on one zero, their energies agreed within 0.13 meV per atom in nine of ten, but about one magnetic run in fifty ended in another state."}, "notes": ["The moments are spins alone, and a site's is that within a sphere whose radius is about 0.4 of its atom's shortest bond.", "A label such as Fe1 counts that element's sites, in the structure's order.", "The values with spin–orbit coupling rest on a further run, with no atom moved and the spins started along c. All the others leave it out.", "The polarisation is averaged over about 0.1 eV.", "Moments that are too large can reverse the polarisation's sign, as they do in iron.", "r²SCAN puts the magnetic metals Cr, Fe and Co too low in energy beside many of their compounds, so one that has been made can seem unstable, most of all where that element is among its competing phases.", "In our tests r²SCAN made most magnetic metals' net moments too large, a few by over half. A weak moment can be several times too large, and even a large one may not be real."], "caution": "Some of these results are doubtful; see the notes after them.", "structure": {"cell": {"a": 5.154, "b": 3.306, "c": 5.715, "beta": 91.11}, "sites": [["Fe", "1a", 0, 0, 0], ["Fe", "1a", 0.4956, 0, 0.9162], ["Fe", "1b", 0.0027, 0.5, 0.3994], ["Pt", "1b", 0.5038, 0.5, 0.5085], ["P", "1a", 0.1633, 0, 0.6343], ["P", "1a", 0.7124, 0, 0.2672], ["P", "1b", 0.286, 0.5, 0.1133], ["P", "1b", 0.8265, 0.5, 0.7959]], "relaxed_in": "r²SCAN", "starting_structure": "a guess, made by putting other elements into another crystal's structure, and relaxing or resizing it with learned potentials"}, "values": {"magnetic_order": "ferromagnetic", "kind_of_order_is_decided_in_this_method": false, "net_moment_μB_per_formula_unit": 0.49, "magnetisation_T": 0.058, "site_moments_μB": {"Fe1": -0.17, "Fe2": 0.88, "Fe3": -0.1, "Pt": -0.03}, "spin_polarisation_at_fermi_level_percent": 24, "with_spin_orbit": {"sizes_of_spin_moments_μB": {"Fe": {"from": 0.08, "to": 0.88}}, "net_spin_moment_μB_per_formula_unit": 0.51}, "without_it_on_the_same_k_points": {"sizes_of_spin_moments_μB": {"Fe": {"from": 0.09, "to": 0.88}}, "net_spin_moment_μB_per_formula_unit": 0.5}, "list_of_orders": [{"order": "spins opposed in all of the Fe1–Fe2 pairs at 2.58 Å, half of the Fe1–Fe3 pairs at 2.82 Å, all of the Fe3–Fe3 pairs at 3.31 Å, none of the Fe2–Fe2 pairs at 5.14 Å and none of the Fe3–Fe3 pairs at 5.71 Å (0.3 to 0.6 μB on Fe)", "energy_meV_per_magnetic_atom": -9.2}, {"order": "spins opposed in all of the Fe3–Fe3 pairs at 3.31 Å and none at 5.71 Å (0.6 μB on only 1/3 of the Fe)", "energy_meV_per_magnetic_atom": -5.5}, {"order": "parallel spins (0.8 μB on only 1/6 of the Fe)", "energy_meV_per_magnetic_atom": -2.0}, {"order": "no moments", "energy_meV_per_magnetic_atom": 0}]}, "ground_state": {"method": "r²SCAN", "program": "dft", "energy_above_hull_meV_per_atom": 162}, "notes_on_the_results": {"notes": ["By their coarse meshes of k-points, the list's energies can be several meV off.", "The magnetic order is undecided, since the lowest states are too close to rank with confidence. One of them has opposed spins and no net moment, and the values are for another. DFT often gives a metal weak moments that the real one lacks, so this one's may not be real.", "This is the lowest state found from 30 collinear starts. The list's distances and energies, per magnetic atom, are from rougher runs with fewer k-points, on the structure relaxed from parallel spins. With the two compared states relaxed and with the full k-points, the best other state (spins opposed in all of the Fe2–Fe2 pairs at 5.14 Å) lies 3.2 meV per magnetic atom higher. The list leaves out further states, from +9.7 up. The atoms that count as magnetic here are 1/3 of the Fe."]}}